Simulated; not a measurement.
{"formula": "Ni14CuAs", "space_group": "Amm2", "property": "orbital make-up of the electronic states", "method": {"name": "r²SCAN, with Löwdin's projections of the states", "program": "our DFT code", "known_error": "In our tests on 61 crystals, our DFT code and VASP agreed within 0.05 eV on a centre and 1 point on a share nine times in ten, but another choice of orbitals often changes a share by 10 to 60% of itself, and typically moves a centre by 0.1 eV, or by 0.3 for an early metal's d and 0.7 for a metal's p."}, "notes": ["Our DFT code projects the states on free atoms' orbitals, made orthogonal by Löwdin's method, and our own script averages over energy, so counts and shares are approximate.", "A shell's centre is the mean energy of the middle 80% of its filled states, over all its element's atoms, and its marks are the means around their 10% and 90% points. Its count includes its share of the bonds, so a formally empty shell has one too.", "Energies are from the Fermi level, and states are counted down to −12 eV, or −17 for As 4s and As 4p. A shell may have gaps between its marks, so its centre is a mean and needn't be a level. Weight in a distant band can pull a mark far out, and the centre too.", "Densities of states are of both spins, and are converged to about 5%, except beside narrow peaks and in dips. Those at the Fermi level are averaged over about 0.1 eV, so beside a steep edge they take in its tail.", "The rest of the states lies in shells that aren't named, such as most elements' outer s, or in no orbital, as between the atoms. Most metals' empty p shells aren't projected on, so their neighbours' counts and shares take in part of that weight.", "The remaining notes are on the crystal's structure and ground state.", "r²SCAN can give a metal moments that are too large, or that the real one lacks, and can choose the wrong order."], "values": {"filled_shells": {"Ni 3d": {"electrons_per_atom": 8.8, "centre_eV": -2.26, "lower_mark_eV": -4.3, "upper_mark_eV": -0.7}, "Cu 3d": {"electrons_per_atom": 9.7, "centre_eV": -3.33, "lower_mark_eV": -4.8, "upper_mark_eV": -1.5}, "As 4s": {"electrons_per_atom": 1.7, "centre_eV": -12.72, "lower_mark_eV": -13.8, "upper_mark_eV": -4.4}, "As 4p": {"electrons_per_atom": 3.8, "centre_eV": -5.91, "lower_mark_eV": -8.0, "upper_mark_eV": -2.1}}, "states_at_the_fermi_level_per_eV_per_atom": 1.1, "mean_states_per_eV_per_atom_in_ranges_from_the_fermi_level": {"−1.5 to 0 eV": 1.76, "−0.3 to 0 eV": 1.06, "0 to 0.3 eV": 1.13, "0 to 1.5 eV": 0.61}, "shares_at_the_fermi_level_percent": {"Ni 3d": 90, "As 4p": 2, "Cu 3d": 1, "the rest": 7}, "states_at_the_fermi_level_per_eV_per_atom_of_its_element": {"Ni 3d": 1.13, "Cu 3d": 0.18, "As 4s": 0.071, "As 4p": 0.31}}, "structure": {"cell": {"a": 8.121, "b": 4.972, "c": 8.537}, "sites": [["Ni", "2a", 0, 0, 0], ["Ni", "2a", 0, 0, 0.5004], ["Ni", "4c", 0.2458, 0, 0.1675], ["Ni", "4c", 0.2479, 0, 0.6674], ["Ni", "4d", 0, 0.2494, 0.7502], ["Ni", "4e", 0.5, 0.2499, 0.0848], ["Ni", "8f", 0.2472, 0.2495, 0.4182], ["Cu", "2b", 0.5, 0, 0.3346], ["As", "2b", 0.5, 0, 0.8369]], "relaxed_in": "r²SCAN", "starting_structure": "a calculated one from the Alexandria database"}, "ground_state": {"method": "r²SCAN", "program": "our DFT code", "energy_above_hull_meV_per_atom": 55, "magnetic_order": "ferromagnetic"}, "notes_on_the_results": {"notes": ["Within 1.5 eV of the Fermi level the density of states, per eV and atom and averaged over about 0.1 eV, is highest (2.80) at −1.10 eV. Within 1.5 eV of the Fermi level it is lowest (0.28) at +1.35 eV."]}, "run_times": {"this_property": ["Our DFT code, r²SCAN single point with density of states (16 atoms, 320 k-points, 1,800-point k-mesh for the density of states, spin-polarised): 10 min on 16 vCPUs (Intel Xeon)."]}}